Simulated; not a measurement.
{"formula": "In2GeSe", "space_group": "I-42d", "property": "effective masses", "method": {"name": "r²SCAN+rVV10 without spin–orbit coupling or phonons, as the bare bands' conductivity masses, averaged over each edge's carriers at 300 K", "program": "The DFT code and BoltzTraP2 26.3.1"}, "notes": ["A carrier's mass is the harmonic mean over directions.", "The distance to the next band is the least at one k-point, among the states within 0.1 eV of the edge.", "A density-of-states mass gives the effective density of states at 300 K, and can lie under the conductivity mass where a band isn't parabolic.", "Spin–orbit coupling on its heavy atoms can change the masses markedly.", "Spin–orbit coupling splits a degenerate valence top, and can make the holes' density-of-states mass lighter."], "caution": "Some of these results are doubtful; see the notes after them.", "structure": {"cell": {"a": 6.122, "c": 12.458}, "sites": [["In", "8d", 0.2283, 0.25, 0.125], ["Ge", "4a", 0, 0, 0], ["Se", "4b", 0, 0, 0.5]], "relaxed_in": "r²SCAN+rVV10", "starting_structure": "a calculated one from the Alexandria database"}, "values": {"electron_mass_mₑ": 0.027, "electron_masses_by_direction_mₑ": {"in the ab plane": 0.026, "along c": 0.027}, "electron_density_of_states_mass_mₑ": 0.022, "effective_density_of_conduction_states_at_300_K_per_cm3": 8.2e+16, "conduction_bottom_at": "Γ", "distance_to_the_next_conduction_band_eV": 1.52, "hole_mass_mₑ": 0.61, "hole_masses_by_direction_mₑ": {"in the ab plane": 0.57, "along c": 0.74}, "hole_density_of_states_mass_mₑ": 3.3, "effective_density_of_valence_states_at_300_K_per_cm3": 1.5e+20, "valence_top_at": "Γ", "distance_to_the_next_valence_band_eV": 0.0}, "ground_state": {"method": "r²SCAN+rVV10", "program": "dft", "energy_above_hull_meV_per_atom": 15, "magnetic_order": "none"}, "notes_on_the_results": {"notes": ["Three bands meet at the valence top.", "The gap of these bands, 0.22 eV, is well under HSE06's with spin–orbit coupling, 0.39, so a light band's mass is probably too light.", "The remaining notes are on the crystal's structure and ground state.", "In r²SCAN+rVV10, a gap as narrow as this crystal's is often half the real one, or less."], "on_the_method": {"known_error": "These bands' gap is far from HSE06's, which our tests don't cover, and a light band's mass can then be off by a factor of two or more."}}, "run_times": {"this_property": ["r²SCAN+rVV10 single point with band energies, 2 runs (8 atoms, 5×5×5 k-mesh): 9 s (bands at 1 k-point) and 14 s (bands at 30 k-points) on 4 vCPUs (AMD EPYC).", "r²SCAN+rVV10 single point with band energies, 5 runs (8 atoms, 5×5×5 k-mesh): from 8 s (bands at 176 k-points) to 21 s (bands at 320 k-points) on 16 vCPUs (AMD EPYC), summing to 72 s.", "BoltzTraP2, band interpolation and Boltzmann transport (8 atoms, 4 bands, 690 irreducible k-points): 13 s on 4 vCPUs (Intel Xeon).", "Together these used 22 vCPU-minutes."]}}